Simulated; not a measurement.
{"what": "The passage of one Rh atom through graphene with a six-atom hole (one ring) whose 6 rim atoms are replaced by N.", "series": ["Metals through graphene with a six-atom hole (one ring) whose 6 rim atoms are replaced by N (the metal changes)", "Rh through openings in graphene (the opening changes)"], "method": "Plane-wave PAW DFT in our DFT code, with a smooth cutoff about 510 eV, Gaussian smearing of 0.05 eV, a dipole correction and a search for lower electronic states at each minimum and top. Structures, and every value that names no other method, are from r²SCAN+rVV10 on a shifted 2×2 k-mesh, at its own lattice constant. The values of HSE06+rVV10, rev-vdW-DF2, RPBE are single points at those structures, and not their own minima or saddles. HSE06's rVV10 has our DFT code's own fitted damping. RPBE has no dispersion. Each value under energies includes the change that r²SCAN+rVV10 gave on a shifted 4×4 k-mesh. The periodic cell is neutral, with one guest, and the sheet free-standing, with no substrate, metal film or field. Energies are static, with no zero-point or thermal terms, and with collinear spin and no spin–orbit coupling.", "search": "The learned potential PET-MAD-S 1.6 proposed the structures: it dropped the atom on up to ten spots of each face (or of one, where they're alike) and put it at 16 random places in the sheet, all within 3.4 Å of the defect's middle. The minima and tops given here were then relaxed in r²SCAN+rVV10, with every atom free and the cell fixed, the tops by a climbing elastic band. The atom was also dropped into the widest channel in r²SCAN+rVV10 itself. The path is the lowest over all those hops, which may be joined through copies by symmetry. Hops that looked far lower than the highest weren't climbed. No path was tried on which the atom stays behind in place of one of the sheet's, so a lower route may exist.", "lab_check": "The barriers are unchecked, as we found no measured one for a metal's passage through a known opening. Against related measurements, mostly on supported sheets or bulk crystals, r²SCAN+rVV10 missed two of our marks. Taking a top under the free atom's energy plus 0.3 eV as passable, it gave 4 of 5 reported outcomes (3 of them inferred with DFT's help), but not the only one that was blocked, Au at bilayer silica. For K on graphene it gave a binding 46% (0.46 eV) stronger, and a height just over 7% lower, than those on graphite, against marks of 25% and 7%. It met our marks on 6 bond lengths in graphene's holes (1.2% off on average; 4 are EXAFS fits of N-doped carbon powders) and on adatoms' sites and magnetism (5 of 6 right, but not Co's site).", "known_errors": "The search can miss a lower path or minimum. A second one, with other random starts and twice the effort, moved 5 of 58 random cases' barriers by over 0.1 eV: one down by 0.4 eV (53%), and four up by 8 to 14%. Another learned potential led DFT to a barrier over 0.1 eV lower in 2 of 27 (by 4 to 5%), and to such a deeper minimum in 1 of 28 (by 7% of its binding). Cells about twice as large moved 10 barriers by 0.05 eV on average (1.5% of their mean, but 45% of the smallest), and their binding energies by up to 7%, though the cases that depend most on the k-mesh weren't among them. In 4 cases VASP, on the same structures, differed by up to 0.02 eV in the barrier (at most 8%) and up to 0.13 eV in the binding energy (29% of that one).", "definitions": "A minimum counts if the guest has pulled none of the sheet's atoms from its place and lies within 4.2 Å of the defect's axis, or else only where no other was found. A landing is the lowest such one that an atom dropped from that side relaxed into, which can lie within the sheet, or at which the proposed paths stopped at over 0.5 Å from the middle on that side, if the way from there has the same top. A barrier is the path's top over that landing, so it leaves out the energy to get away again afterwards. The binding energy is the free atom's and the empty sheet's, less that of the deepest minimum that counts, which needn't lie on the path. A height is over the sheet's middle plane, as that lies about the atom. The solid metal is fcc Rh.", "empty_sheet": {"cell": "C60N6", "unstrained_lattice_constant_A": 2.455, "faces_are_alike": true, "widest_straight_channel_radius_to_the_nuclei_A": 2.84, "buckling_A": 0.01, "cell_moment_muB": {"r²SCAN+rVV10": 0.0, "HSE06+rVV10": 0.0, "rev-vdW-DF2": 0.0, "RPBE": 0.0}, "work_function_of_the_upper_face_eV": 4.77, "about": "This is the lowest form that was found from starts near the plain cut. One whose atoms have hopped to other sites could be lower.", "largest_move_as_the_opening_relaxed_A": 0.07}, "free_atom_moment_muB": {"r²SCAN+rVV10": 3.0, "HSE06+rVV10": 3.0, "rev-vdW-DF2": 3.0, "RPBE": 3.0}, "outcome": "From above the atom relaxes as far as it does from below, so no barrier was found on the way in. What holds it back is the depth of its minimum. In r²SCAN+rVV10 the opening holds the atom 3.1 eV more tightly than the perfect sheet does, so getting away costs more than passing.", "energies": {"barrier_from_above_eV": {"r²SCAN+rVV10": 0.0}, "binding_energy_eV": {"r²SCAN+rVV10": 4.53, "HSE06+rVV10": 4.08, "rev-vdW-DF2": 4.96, "RPBE": 4.0}, "deepest_minimum_over_the_solid_metal_eV": {"r²SCAN+rVV10": 1.26}, "deepest_minimum_over_an_adatom_on_the_perfect_sheet_eV": {"r²SCAN+rVV10": -3.13, "HSE06+rVV10": -2.81, "rev-vdW-DF2": -3.19, "RPBE": -3.1}}, "agreement": {"binding_energy": "The 4 functionals span 0.96 eV (21% of r²SCAN+rVV10's value), and agree on the sign."}, "landing_from_above": {"height_A": -0.0, "nearest_neighbours_A": {"N": [1.99, 1.99]}, "guest_hirshfeld_moment_muB": 0.0, "guest_bader_charge_e": 0.68, "largest_move_of_a_sheet_atom_A": 0.07, "cell_moment_muB": {"r²SCAN+rVV10": 0.0, "HSE06+rVV10": 0.0, "rev-vdW-DF2": 0.0, "RPBE": 0.0}, "work_function_of_the_upper_face_eV": 4.08}, "structures": {"about": "Cartesian positions in Å, from r²SCAN+rVV10, of the guest and of 24 of the sheet's atoms about its way.", "cell": [[14.728, 0.0, 0.0], [-7.364, 12.755, 0.0], [0.0, 0.0, 14.0]], "empty": ["C -1.16 3.50 0.00", "N 0.00 2.84 0.00", "C -1.22 4.94 0.00", "C 2.45 -2.76 0.00", "N 2.46 -1.42 0.00", "N 2.46 1.42 -0.01", "C 3.62 0.74 -0.01", "C 1.16 3.50 -0.01", "C 2.45 2.76 -0.01", "C 3.62 -0.74 -0.01", "C -3.67 -3.53 0.00", "C -4.89 -1.41 0.00", "C -4.89 1.41 0.00", "C -3.62 0.74 0.01", "C -1.22 -4.94 0.01", "C -2.45 -2.76 0.01", "C -1.16 -3.50 0.01", "C -3.62 -0.74 0.01", "N -2.46 -1.42 0.01", "N -2.46 1.42 0.00", "C -3.66 3.53 0.00", "C -2.45 2.76 0.00", "N 0.00 -2.84 0.00", "C 1.16 -3.50 0.00"], "landing_from_above": ["Rh -0.99 0.00 0.00", "C -1.16 3.47 0.00", "N 0.00 2.80 0.00", "C -1.22 4.92 0.00", "C 2.45 -2.76 0.00", "N 2.46 -1.42 0.00", "N 2.46 1.42 0.00", "C 3.62 0.74 0.00", "C 1.17 3.48 0.00", "C 2.46 2.76 0.00", "C 3.62 -0.74 0.00", "C -3.65 -3.50 0.00", "C -4.90 -1.41 0.00", "C -4.91 1.41 0.00", "C -3.67 0.71 0.00", "C -1.22 -4.92 0.00", "C -2.43 -2.74 0.00", "C -1.17 -3.48 0.00", "C -3.67 -0.72 0.00", "N -2.45 -1.35 0.00", "N -2.45 1.35 0.00", "C -3.65 3.50 0.00", "C -2.42 2.73 0.00", "N 0.00 -2.79 0.00", "C 1.17 -3.48 0.00"]}, "run_times": ["relaxation with r²SCAN+rVV10 in our DFT code (2 atoms): 4 s on 8 vCPUs (AMD EPYC).", "starting structures, relaxed by the learned potential PET-MAD-S 1.6 (66 atoms): 56 s on 4 vCPUs (AMD EPYC).", "r²SCAN+rVV10 relaxations in our DFT code, with searches for lower electronic states, 8 runs (66 to 67 atoms): 69 to 735 s each on 16 vCPUs (AMD EPYC).", "a search for resting places and paths, by the learned potential PET-MAD-S 1.6 (67 atoms): 128 s on 8 vCPUs (AMD EPYC).", "single points in our DFT code, with searches for lower electronic states, by r²SCAN+rVV10, rev-vdW-DF2, RPBE, 3 runs (1 to 67 atoms): 53 to 510 s each on 16 vCPUs (AMD EPYC).", "HSE06+rVV10 single point in our DFT code, started from r²SCAN+rVV10's, with searches for lower electronic states, 3 runs (1 to 67 atoms): 14 to 56 s each on one H200.", "r²SCAN+rVV10 relaxation of the solid metal in our DFT code (1 atoms): 10 s on 8 vCPUs (AMD EPYC)."]}